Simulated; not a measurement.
{"formula": "C9H12Cl2N4", "space_group": "P-1", "property": "spin–orbit splittings at the band edges", "method": {"name": "r²SCAN with spin–orbit coupling", "program": "dft", "known_error": "In our tests on 11 semiconductors with no atom heavier than tellurium, r²SCAN's split-off energies were typically 5% under the measured ones (in Carrier and Wei, arXiv:cond-mat/0403409), while its gaps are usually too narrow, and its spin splittings have had only one test against measurement (Sakano et al., arXiv:1205.3005)."}, "notes": ["The bands, and so the gap, were made self-consistent with spin–orbit coupling, with no atom moved.", "The crystal has an inversion, which with time reversal keeps every level twofold, so no band's spins are split.", "Coordinates of k are in the reciprocal axes of the conventional cell.", "The remaining notes are on the crystal's structure and ground state.", "In a crystal of molecules, the gap in r²SCAN+rVV10 was typically 35 to 45% narrower than by G₀W₀ in our tests."], "values": {"r²SCAN_gap_without_the_coupling_eV": 3.63, "r²SCAN_gap_with_the_coupling_eV": 3.63, "valence_top_at": "zone-boundary point k = (0, 0, 0.5)", "conduction_bottom_at": "near k = (0.21, 0.38, −0.33)", "valence_spin_splitting_meV": 0, "valence_spin_splitting_coefficient_α_eV_Å": 0, "conduction_spin_splitting_meV": 0, "conduction_spin_splitting_coefficient_α_eV_Å": 0}, "structure": {"cell": {"a": 6.445, "b": 7.134, "c": 11.997, "alpha": 86.21, "beta": 78.02, "gamma": 79.91}, "sites": [["C", "2i", 0.0094, 0.2057, 0.3741], ["C", "2i", 0.0195, 0.7388, 0.5144], ["C", "2i", 0.0509, 0.8421, 0.1129], ["C", "2i", 0.1483, 0.861, 0.793], ["C", "2i", 0.1682, 0.8183, 0.6696], ["C", "2i", 0.1826, 0.3694, 0.8279], ["C", "2i", 0.2294, 0.7098, 0.4517], ["C", "2i", 0.2915, 0.1705, 0.7877], ["C", "2i", 0.368, 0.7921, 0.5964], ["H", "2i", 0.0162, 0.798, 0.8448], ["H", "2i", 0.1132, 0.2858, 0.5222], ["H", "2i", 0.1381, 0.5607, 0.0746], ["H", "2i", 0.1675, 0.1884, 0.3189], ["H", "2i", 0.1372, 0.4606, 0.7569], ["H", "2i", 0.2563, 0.038, 0.0829], ["H", "2i", 0.2832, 0.4372, 0.87], ["H", "2i", 0.2968, 0.7964, 0.8211], ["H", "2i", 0.3513, 0.8217, 0.0141], ["H", "2i", 0.3633, 0.1695, 0.697], ["H", "2i", 0.4142, 0.1066, 0.8361], ["H", "2i", 0.5105, 0.8102, 0.6268], ["N", "2i", 0.011, 0.6703, 0.0917], ["N", "2i", 0.112, 0.0637, 0.813], ["N", "2i", 0.228, 0.9081, 0.064], ["N", "2i", 0.3999, 0.7388, 0.4885], ["Cl", "2i", 0.2769, 0.6181, 0.316], ["Cl", "2i", 0.366, 0.3054, 0.1027]], "relaxed_in": "r²SCAN+rVV10", "starting_structure": "a measured one from the Crystallography Open Database"}, "ground_state": {"method": "r²SCAN+rVV10", "program": "dft", "energy_above_hull_meV_per_atom": 218, "magnetic_order": "none"}, "notes_on_the_results": {"notes": ["Without the coupling, neither edge is a threefold level that lies clear of the other bands, so no split-off energy is given.", "The remaining notes are on the crystal's structure and ground state.", "Its volume ends 6% smaller than in the measured structure from which it began. The calculation leaves out thermal and zero-point expansion."]}, "run_times": {"this_property": ["r²SCAN single point, 2 runs (54 atoms): 7 s (24 k-points) and 18 s (90 k-points) on 16 vCPUs (AMD EPYC).", "r²SCAN single point with band energies, 2 runs (54 atoms, 24 k-points): 16 s (bands at 69 k-points) and 24 s (bands at 104 k-points) on 16 vCPUs (AMD EPYC).", "r²SCAN+SOC single point with band energies (54 atoms, 24 k-points, with a search for the band edges over many further k-points): 22 s on 16 vCPUs (AMD EPYC).", "Together these used 23 vCPU-minutes."]}}